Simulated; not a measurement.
{"formula": "NdGaO3", "space_group": "Pnma", "property": "the optical frequencies, with the atoms that move in each", "method": {"name": "lattice dynamics at Γ, starting from the crystal as relaxed in optB86b-vdW", "program": "VASP 6.6.1", "run_in": "optB86b-vdW", "as_run": ["VASP calculated the vibrations at Γ from displacements in optB86b-vdW, for the relaxed crystal."], "in_general": "The harmonic frequencies at the zone centre of the primitive cell are calculated in the ground state's own method and magnetic order, for a metal or an insulator. They leave out the longitudinal shift, anharmonicity and the rest of the zone, so they can't show that a crystal is stable. Against 15 or more crystals' measurements, r²SCAN's and HSE06's highest frequency was typically 2 or 3% off, more if soft. Our DFT code gives the force constants, or VASP the forces on displaced atoms, from which our own scripts take them. The scripts impose the crystal's symmetry and the acoustic sum rule, and find the modes.", "caveats": ["Our PAW files hold the 4f electrons of Nd in the core, as those of a trivalent ion, so its 4f moments and levels are left out unless a method treats that shell by name."]}, "notes": ["VASP calculated the vibrations at Γ from displacements in optB86b-vdW, for the relaxed crystal."], "structure": {"cell": {"a": 5.563, "b": 7.75, "c": 5.442}, "sites": [["Nd", "4c", 0.0497, 0.25, 0.4878], ["Ga", "4a", 0, 0, 0], ["O", "4c", 0.4801, 0.25, 0.5844], ["O", "8d", 0.2081, 0.5451, 0.7086]], "relaxed_in": "optB86b-vdW", "starting_structure": "a measured one from the Crystallography Open Database"}, "values": {"lowest_optical_vibration_at_Γ_in_cm⁻¹": 93, "highest_vibration_at_Γ_without_the_longitudinal_shift_in_cm⁻¹": 660}, "notes_on_the_results": {"notes": ["Optical vibrations at Γ in cm⁻¹, each with the element that has the largest share of its kinetic energy: 93 (86% Nd), 100 (93% Nd), 110 (97% Nd), 115 (75% Nd), 116 (76% Nd), 145 (98% Nd), 147 (90% Nd), 157 (99% Nd), 157 (83% Ga), 162 (75% Ga), 166 (92% Nd), 173 (42% Ga), 177 (40% Ga), 178 (51% Ga), 185 (95% Ga), 212 (100% O), 233 (87% O), 233 (68% Ga), 244 (100% O), 245 (69% Ga), 253 (62% O), 258 (55% Ga), 269 (58% O), 277 (64% O), 281 (77% Ga), 284 (57% Ga), 285 (71% Ga), 291 (100% O), 299 (70% Ga), 313 (67% O), 321 (98% O), 338 (79% O), 343 (86% O), 343 (96% O), 347 (97% O), 356 (98% O), 356 (90% O), 374 (87% O), 383 (100% O), 383 (99% O), 387 (100% O), 421 (90% O), 443 (99% O), 450 (100% O), 454 (97% O), 460 (100% O), 506 (100% O), 514 (89% O), 526 (95% O), 527 (97% O), 541 (96% O), 549 (97% O), 558 (97% O), 572 (98% O), 599 (97% O), 635 (100% O), 660 (100% O). In a polar crystal these are the transverse frequencies.", "Each element's frequency in cm⁻¹, if one of its atoms moved in every primitive cell, all in step, with the other atoms held, as a root mean square over sites and directions: Nd 151, Ga 245 and O 419. The root mean square of all the frequencies at Γ, with the three acoustic ones as zero, is 349 cm⁻¹."]}, "run_times": {"this_calculation": ["VASP, optB86b-vdW forces in one displaced cell for Γ phonons, 20 runs (20 atoms, 36 k-points): 1.9 to 3.5 min each on 16 vCPUs, summing to 50 min."]}}